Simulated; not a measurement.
{"formula": "Cs3In2Br7", "space_group": "I4/mmm", "property": "orbital make-up of the electronic states", "method": {"name": "r²SCAN+rVV10, with Löwdin's projections of the states", "program": "our DFT code", "known_error": "In our tests on 61 crystals, our DFT code and VASP agreed within 0.05 eV on a centre and 1 point on a share nine times in ten, but another choice of orbitals often changes a share by 10 to 60% of itself, and typically moves a centre by 0.1 eV, or by 0.3 for an early metal's d and 0.7 for a metal's p."}, "notes": ["Our DFT code projects the states on free atoms' orbitals, made orthogonal by Löwdin's method, and our own script averages over energy, so counts and shares are approximate.", "A shell's centre is the mean energy of the middle 80% of its filled states, over all its element's atoms, and its marks are the means around their 10% and 90% points. Its count includes its share of the bonds, so a formally empty shell has one too.", "Energies are from the Fermi level, and states are counted down to −17 eV. A shell may have gaps between its marks, so its centre is a mean and needn't be a level. Weight in a distant band can pull a mark far out, and the centre too.", "Densities of states are of both spins, and are converged to about 5%, except beside narrow peaks and in dips. Those at the Fermi level are averaged over about 0.1 eV, so beside a steep edge they take in its tail.", "The empty d shell of Cs isn't projected on, though those of Ca, Sr and Ba are. So the other atoms' figures take in part of that weight, and can read up to about a fifth higher than they would beside one of those three.", "The rest of the states lies in shells that aren't named, such as most elements' outer s, or in no orbital, as between the atoms. Most metals' empty p shells aren't projected on, so their neighbours' counts and shares take in part of that weight.", "These states are calculated without spin–orbit coupling, which would split Br 4p, Cs 5p and In 5p."], "caution": "The crystal's structure or ground state is in some doubt; see the notes after the results.", "structure": {"cell": {"a": 5.615, "c": 29.085}, "sites": [["Cs", "2a", 0, 0, 0], ["Cs", "4e", 0, 0, 0.181], ["In", "4e", 0, 0, 0.401], ["Br", "2b", 0, 0, 0.5], ["Br", "4e", 0, 0, 0.3033], ["Br", "8g", 0, 0.5, 0.096]], "relaxed_in": "r²SCAN+rVV10", "starting_structure": "a calculated one from the Alexandria database"}, "values": {"filled_shells": {"Cs 5p": {"electrons_per_atom": 6.0, "centre_eV": -9.16, "lower_mark_eV": -9.2, "upper_mark_eV": -9.1}, "In 5s": {"electrons_per_atom": 1.4, "centre_eV": -4.78, "lower_mark_eV": -10.0, "upper_mark_eV": -0.3}, "In 5p": {"electrons_per_atom": 1.4, "centre_eV": null, "lower_mark_eV": null, "upper_mark_eV": -3.1}, "Br 4p": {"electrons_per_atom": 5.5, "centre_eV": -3.62, "lower_mark_eV": -5.4, "upper_mark_eV": -2.9}}, "states_at_the_fermi_level_per_eV_per_atom": 0.17, "mean_states_per_eV_per_atom_in_ranges_from_the_fermi_level": {"−1.5 to 0 eV": 0.095, "−0.3 to 0 eV": 0.15, "0 to 0.3 eV": 0.15, "0 to 1.5 eV": 0.11}, "shares_at_the_fermi_level_percent": {"In 5s": 48, "Br 4p": 37, "In 5p": 8, "the rest": 7}, "states_at_the_fermi_level_per_eV_per_atom_of_its_element": {"In 5s": 0.49, "In 5p": 0.085, "Br 4p": 0.11}}, "ground_state": {"method": "r²SCAN+rVV10", "program": "our DFT code", "energy_above_hull_meV_per_atom": 43, "magnetic_order": "none"}, "notes_on_the_results": {"notes": ["Part of In 5p lies far down, among the s bands, which pull its lower mark down to −16.3 eV, and can pull its centre too, which comes out at −7.70 eV, so neither is given as a value.", "Within 1.5 eV of the Fermi level the density of states, per eV and atom and averaged over about 0.1 eV, is highest (0.17) at +0.05 eV. It stays above half of that from −0.83 to +0.93 eV. Within 1.5 eV of the Fermi level it is lowest (0.028) at the upper end of that range.", "The remaining notes are on the crystal's structure and ground state.", "In our runs, under 1% of the halogen-rich crystals that began from a measured structure were metals without moments. So the real crystal may distort, split its valences or take moments, and have a gap, though HSE06 seldom opened one in such a metal's own structure."]}, "run_times": {"this_property": ["Our DFT code, r²SCAN+rVV10 single point with density of states (12 atoms, 7×7×7 k-mesh, 12×12×12 k-mesh for the density of states): 23 s on 16 vCPUs (AMD EPYC)."]}}